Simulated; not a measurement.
{"subject": "A step of wet etching: the Si–O bond of Si(OH)₃–OPO(OH)₂, attacked in water by HF with H₃O⁺, with 3 further water molecules", "context": "The cluster is a free molecule that stands for one site of phosphosilicate glass, with no lattice to hold it. The etchant is met in acidified HF. Clusters and etchants are crossed systematically, so this needn't be a workable etch, and one step's rate isn't a film's etch rate.", "cluster_smiles": "O=P(O)(O)[O:2][Si:1](O)(O)O", "etchant_smiles": "[FH:3].[OH3+]", "numbered_atoms": "1 is the centre, 2 leaves it, and 3 or an atom like it attacks. Protons on N, O, S and halogens are free to move, so the names are of the starting forms.", "total_charge": 1, "method": {"search": "A learned potential (OrbMol-v2), with a correction for the solvent that we fitted to DFT, searched at random for the complexes, intermediates and saddles, with protons passing directly or by way of the other molecules. It kept only paths on which the named etchant breaks the named bond, though a water may bind the centre too, and which leave the cluster's other bonds whole. So an attack by another of the molecules, on another bond or on a capping group may be faster. Most of that search ran on a quicker network that we taught to copy the potential, which then refined the lowest. All structures are closed shells, so no path by way of radicals, or of the solid's own electrons and holes, was searched.", "structures_and_vibrations": "B3LYP-D4 in PySCF, in a C-PCM continuum of water with SMD's radii (but at least 2 Å for metals), then converged the lowest candidates, followed each saddle downhill to both its ends by relaxations in short steps, and gave the vibrations, by differences of its forces. Its basis is def2-SVP on H to F, and def2-TZVP on heavier atoms without the main groups' f functions, with diffuse functions on N, chalcogens and halogens. Every structure, vibration and energy here is from DFT or beyond. ", "energies": "Final energies are single points by PySCF, in the def2-TZVPD basis with density fitting, in SMD's continuum of water at 25 °C, with SMD18's radii for Br and I and at least 2 Å for each metal. Elements past Kr have def2's scalar-relativistic core potentials, and there is no other relativity, no spin–orbit coupling and no counterpoise correction. The second continuum is C-PCM, with 1.2 times the van der Waals radii (1.32 Å for H, and at least 2.4 Å for metals) and no surface tensions. The values in a vacuum are on the same structures. There most ions with two or more negative charges don't bind their last electrons, which only the basis holds in. CCSD(T) is a composite estimate of its basis limit in a vacuum, with ωB97M-V's solvation energy added: Hartree–Fock in quadruple zeta, MP2's correlation extrapolated from triple and quadruple zeta (both by PySCF), and Psi4's DLPNO-CCSD(T) less its local MP2 in triple zeta, with its normal cut-offs, but for a tight one on pairs and looser ones on triples. The bases are jun-cc-pV(n+d)Z for H, B to F and Al to Cl, cc-pwCVnZ for the d block, and aug-cc-pwCVnZ less its highest diffuse shell for the heavier p block, with core potentials from Cu on. The d block's outer cores and the heavier p block's d shells are correlated, and other cores are frozen. On 14 small reactions of ours, the local approximation was 0.014 eV (0.6% of their mean size) from canonical CCSD(T) on average, and at most 0.04 eV (3%), and bound every complex a little too weakly.", "charges_and_bond_orders": "Charges, Wiberg's bond orders (both in intrinsic atomic orbitals) and frontier levels are ωB97M-V's in SMD. Atoms are numbered by their lines in that point's own structure, and angles are in degrees.", "free_energies": "A free energy adds to each method's energy the zero-point and thermal terms of a rigid rotor and harmonic oscillator, with Grimme's free-rotor entropy for soft modes, at 1 mol/L. Each state is the lowest arrangement that was found for it, with no symmetry number or entropy of conformers, so values are for one bond. Changes of conformer and of hydrogen bonds, the moves of protons away from an intermediate's centre or within the reactants' and products' complexes, and a metal's uptake of water are all taken to be fast.", "barriers_and_rates": "The barrier is the largest rise in free energy along the path, from the separate reactants, their complex, or any intermediate that is reached before that rise's top. B3LYP-D4, with estimated thermal terms, judges which minima off the path are so reached. But where such a minimum seemed deep enough to raise the barrier, and its way in lay within about 30 kJ/mol of that top, ωB97M-V at 25 °C settles it for all methods. Every method's barrier is along the path that is lowest by ωB97M-V, which needn't be its own lowest. Rates are Eyring's, with no tunnelling or recrossing. The continuum is that of pure water at 25 °C at every temperature, which is a rough stand-in for a hot or concentrated bath, and its own entropy is counted in the energy. Bringing molecules together costs a gas's entropy here, so a barrier from the separate reactants probably grows too fast with temperature, by roughly 15 kJ/mol in 100 K, and these rates give no reliable activation energy."}, "known_errors": "These calculations missed their check against measurements, in every method. On 31 measured rates of molecules in water, ωB97M-V's barriers are 13 kJ/mol (17%) off on average, which is over a hundredfold in rate. It orders 49 of 53 clearly different pairs of molecules' rates rightly, but its differences are about as far off as the measured ones are large. Against 19 etch rates of Si, Ge and their compounds, each taken as one site's barrier, it's 27 kJ/mol (30%) off, and orders only 16 of 21 clear pairs rightly, so it doesn't predict selectivities. Its 22 activation energies are 30 kJ/mol (51%) too low on average. No molecule tested an oxidation, fluoride's attack on Si, or any bond of Si or Ge but Si–O, and nothing tested HfO₂, ZrO₂, a low-k film or any III–V compound but AlN. For Si–O bonds, ωB97M-V's barriers are 13 kJ/mol (19%) too high on average for four methylsiloxanes with H₃O⁺ and OH⁻, but 30 (30%) too low against six etch rates of silica. In our own tests, three new searches in place of the one, with an earlier and less thorough way of following them up, moved 102 barriers by 4 kJ/mol (6%) on average, 13 of them by over 10, and by at most 26. Converging and vibrating the structures again in a triple-zeta basis on every atom moved 21 smaller cases' barriers by 1.2 kJ/mol (1.4%) on average, and by at most 4. The forces leave out the grid's response. Adding it, on a finer grid, moved 34 structures' free energies by 0.3 kJ/mol on average (0.4% of a typical barrier), and by at most 3.", "separate_reactants": {"about": "The zero of every level is the cluster alone at 1 mol/L, and the etchant together with its waters at 1 mol/L, each in the continuum. That leaves out the coming together of HF and H₃O⁺ from a dilute bath, whose free energy is +21 kJ/mol by ωB97M-V at 1 mol/L, from three waters round each.", "cluster": {"centre": "Si6", "centre's_charge": 1.98, "centre's_neighbours": [{"atoms": "Si6–O5", "group": "O(P), which leaves", "length_ang": 1.662, "bond_order": 0.63, "charge": -0.98, "hydrogen_bonds_accepted": 0}, {"atoms": "Si6–O7", "group": "OH", "length_ang": 1.619, "bond_order": 0.78, "charge": -0.9, "hydrogen_bonds_accepted": 0, "angle_from_the_leaving_atom": 111}, {"atoms": "Si6–O8", "group": "OH", "length_ang": 1.632, "bond_order": 0.75, "charge": -0.9, "hydrogen_bonds_accepted": 1, "angle_from_the_leaving_atom": 101}, {"atoms": "Si6–O9", "group": "OH", "length_ang": 1.617, "bond_order": 0.79, "charge": -0.9, "hydrogen_bonds_accepted": 0, "angle_from_the_leaving_atom": 110}], "highest_filled_eV": -11.441, "lowest_empty_eV": 0.511}, "etchant_with_its_waters": {"molecules": "HF + H₃O⁺ + 3 H₂O", "highest_filled_eV": -12.274, "imaginary_modes_counted_as_real_per_cm": ["30i"]}}, "mechanism": "associative: the centre takes a new group, and the bond breaks afterwards", "lowest_path_found": [{"point": "the reactants' complex", "molecules": "SiH₅PO₇ + F⁻ + 2 H₃O⁺ + 2 H₂O", "free_energy_at_25_C_kJ_per_mol": {"ωB97M-V": 5.2, "PBE0-D3(BJ)": -3.9, "r²SCAN-D4": -4.6, "LC-ωPBE-D3(BJ)": 4.0, "CCSD(T)": 10.6, "ωB97M-V in C-PCM": 10.0}, "energy_without_thermal_terms_by_ωB97M-V_kJ_per_mol": -69.4, "centre": "Si6", "centre's_charge": 1.98, "centre's_neighbours": [{"atoms": "Si6–O5", "group": "O(P), which leaves", "length_ang": 1.647, "bond_order": 0.64, "charge": -0.97, "hydrogen_bonds_accepted": 0}, {"atoms": "Si6–O7", "group": "OH", "length_ang": 1.621, "bond_order": 0.78, "charge": -0.91, "hydrogen_bonds_accepted": 0, "angle_from_the_leaving_atom": 112}, {"atoms": "Si6–O8", "group": "OH", "length_ang": 1.637, "bond_order": 0.73, "charge": -0.88, "hydrogen_bonds_accepted": 1, "angle_from_the_leaving_atom": 103}, {"atoms": "Si6–O9", "group": "OH", "length_ang": 1.613, "bond_order": 0.81, "charge": -0.93, "hydrogen_bonds_accepted": 0, "angle_from_the_leaving_atom": 108}]}, {"point": "saddle 1", "what": "Between the two ends of its descents, Si6–F10 forms, H20 moves from F10 to O12 and H22 moves from O11 to O7.", "unstable_mode_per_cm": "199i", "that_mode_mostly_changes": ["Si6–F10", "F10–H20"], "free_energy_at_25_C_kJ_per_mol": {"ωB97M-V": 31.8, "PBE0-D3(BJ)": 29.6, "r²SCAN-D4": 25.2, "LC-ωPBE-D3(BJ)": 34.6, "CCSD(T)": 39.9, "ωB97M-V in C-PCM": 40.1}, "energy_without_thermal_terms_by_ωB97M-V_kJ_per_mol": -44.5, "centre": "Si6", "centre's_charge": 1.94, "centre's_neighbours": [{"atoms": "Si6–O5", "group": "O(P), which leaves", "length_ang": 1.656, "bond_order": 0.63, "charge": -0.97, "hydrogen_bonds_accepted": 0}, {"atoms": "Si6–O7", "group": "OH", "length_ang": 1.681, "bond_order": 0.64, "charge": -0.86, "hydrogen_bonds_accepted": 1, "angle_from_the_leaving_atom": 98}, {"atoms": "Si6–O8", "group": "OH", "length_ang": 1.631, "bond_order": 0.78, "charge": -0.9, "hydrogen_bonds_accepted": 0, "angle_from_the_leaving_atom": 115}, {"atoms": "Si6–O9", "group": "OH", "length_ang": 1.644, "bond_order": 0.74, "charge": -0.89, "hydrogen_bonds_accepted": 1, "angle_from_the_leaving_atom": 116}, {"atoms": "Si6–F10", "group": "F", "length_ang": 2.251, "bond_order": 0.2, "charge": -0.63, "hydrogen_bonds_accepted": 1, "angle_from_the_leaving_atom": 81}], "other_changing_bonds": [{"atoms": "O7–H22", "length_ang": 1.518, "bond_order": 0.18}, {"atoms": "F10–H20", "length_ang": 1.279, "bond_order": 0.29}, {"atoms": "O11–H22", "length_ang": 1.032, "bond_order": 0.64}, {"atoms": "O12–H20", "length_ang": 1.1, "bond_order": 0.53}]}, {"point": "intermediate 1", "what": "an adduct", "molecules": "SiH₇PO₇F⁺ + 4 H₂O", "free_energy_at_25_C_kJ_per_mol": {"ωB97M-V": -16.2, "PBE0-D3(BJ)": -16.9, "r²SCAN-D4": -21.1, "LC-ωPBE-D3(BJ)": -15.4, "CCSD(T)": -16.7, "ωB97M-V in C-PCM": -22.7}, "energy_without_thermal_terms_by_ωB97M-V_kJ_per_mol": -85.9, "centre": "Si6", "centre's_charge": 1.96, "centre's_neighbours": [{"atoms": "Si6–O5", "group": "O(P), which leaves", "length_ang": 1.753, "bond_order": 0.5, "charge": -0.97, "hydrogen_bonds_accepted": 0}, {"atoms": "Si6–O7", "group": "OH", "length_ang": 1.664, "bond_order": 0.71, "charge": -0.87, "hydrogen_bonds_accepted": 1, "angle_from_the_leaving_atom": 90}, {"atoms": "Si6–O8", "group": "OH₂", "length_ang": 1.734, "bond_order": 0.55, "charge": -0.71, "hydrogen_bonds_accepted": 0, "angle_from_the_leaving_atom": 87}, {"atoms": "Si6–O9", "group": "OH", "length_ang": 1.664, "bond_order": 0.71, "charge": -0.87, "hydrogen_bonds_accepted": 1, "angle_from_the_leaving_atom": 90}, {"atoms": "Si6–F10", "group": "F", "length_ang": 1.688, "bond_order": 0.52, "charge": -0.64, "hydrogen_bonds_accepted": 0, "angle_from_the_leaving_atom": 174}]}, {"point": "saddle 2", "what": "Between the two ends of its descents, H16 moves from O9 to O4.", "unstable_mode_per_cm": "529i", "that_mode_mostly_changes": ["O4–H16", "O9–H16"], "free_energy_at_25_C_kJ_per_mol": {"ωB97M-V": -1.8, "PBE0-D3(BJ)": -7.5, "r²SCAN-D4": -12.1, "LC-ωPBE-D3(BJ)": -3.3, "CCSD(T)": 1.9, "ωB97M-V in C-PCM": -1.4}, "energy_without_thermal_terms_by_ωB97M-V_kJ_per_mol": -77.7, "centre": "Si6", "centre's_charge": 1.95, "centre's_neighbours": [{"atoms": "Si6–O5", "group": "O(P), which leaves", "length_ang": 1.776, "bond_order": 0.5, "charge": -0.98, "hydrogen_bonds_accepted": 0}, {"atoms": "Si6–O7", "group": "OH", "length_ang": 1.662, "bond_order": 0.72, "charge": -0.87, "hydrogen_bonds_accepted": 1, "angle_from_the_leaving_atom": 89}, {"atoms": "Si6–O8", "group": "OH", "length_ang": 1.672, "bond_order": 0.68, "charge": -0.85, "hydrogen_bonds_accepted": 1, "angle_from_the_leaving_atom": 89}, {"atoms": "Si6–O9", "group": "OH₂", "length_ang": 1.736, "bond_order": 0.56, "charge": -0.74, "hydrogen_bonds_accepted": 0, "angle_from_the_leaving_atom": 88}, {"atoms": "Si6–F10", "group": "F", "length_ang": 1.688, "bond_order": 0.53, "charge": -0.64, "hydrogen_bonds_accepted": 0, "angle_from_the_leaving_atom": 176}], "other_changing_bonds": [{"atoms": "O4–H16", "length_ang": 1.298, "bond_order": 0.34}, {"atoms": "O9–H16", "length_ang": 1.138, "bond_order": 0.48}]}, {"point": "intermediate 2", "what": "an adduct", "molecules": "SiH₆PO₇F + H₃O⁺ + 3 H₂O", "free_energy_at_25_C_kJ_per_mol": {"ωB97M-V": -16.1, "PBE0-D3(BJ)": -17.1, "r²SCAN-D4": -20.6, "LC-ωPBE-D3(BJ)": -13.6, "CCSD(T)": -13.1, "ωB97M-V in C-PCM": -17.8}, "energy_without_thermal_terms_by_ωB97M-V_kJ_per_mol": -97.2, "centre": "Si6", "centre's_charge": 1.93, "centre's_neighbours": [{"atoms": "Si6–O5", "group": "O(P), which leaves", "length_ang": 1.825, "bond_order": 0.45, "charge": -0.97, "hydrogen_bonds_accepted": 0}, {"atoms": "Si6–O7", "group": "OH", "length_ang": 1.671, "bond_order": 0.69, "charge": -0.87, "hydrogen_bonds_accepted": 1, "angle_from_the_leaving_atom": 88}, {"atoms": "Si6–O8", "group": "OH", "length_ang": 1.681, "bond_order": 0.66, "charge": -0.85, "hydrogen_bonds_accepted": 1, "angle_from_the_leaving_atom": 86}, {"atoms": "Si6–O9", "group": "OH", "length_ang": 1.676, "bond_order": 0.68, "charge": -0.88, "hydrogen_bonds_accepted": 1, "angle_from_the_leaving_atom": 89}, {"atoms": "Si6–F10", "group": "F", "length_ang": 1.7, "bond_order": 0.52, "charge": -0.64, "hydrogen_bonds_accepted": 0, "angle_from_the_leaving_atom": 178}]}, {"point": "saddle 3", "what": "Between the two ends of its descents, Si6–O5 breaks.", "unstable_mode_per_cm": "144i", "that_mode_mostly_changes": ["O5–Si6"], "free_energy_at_25_C_kJ_per_mol": {"ωB97M-V": -4.1, "PBE0-D3(BJ)": -0.8, "r²SCAN-D4": -4.8, "LC-ωPBE-D3(BJ)": 4.1, "CCSD(T)": -1.0, "ωB97M-V in C-PCM": -4.2}, "energy_without_thermal_terms_by_ωB97M-V_kJ_per_mol": -85.4, "centre": "Si6", "centre's_charge": 1.97, "centre's_neighbours": [{"atoms": "Si6–O5", "group": "O(P), which leaves", "length_ang": 2.284, "bond_order": 0.2, "charge": -0.99, "hydrogen_bonds_accepted": 1}, {"atoms": "Si6–O7", "group": "OH", "length_ang": 1.653, "bond_order": 0.71, "charge": -0.87, "hydrogen_bonds_accepted": 1, "angle_from_the_leaving_atom": 81}, {"atoms": "Si6–O8", "group": "OH", "length_ang": 1.632, "bond_order": 0.77, "charge": -0.91, "hydrogen_bonds_accepted": 0, "angle_from_the_leaving_atom": 81}, {"atoms": "Si6–O9", "group": "OH", "length_ang": 1.652, "bond_order": 0.71, "charge": -0.89, "hydrogen_bonds_accepted": 1, "angle_from_the_leaving_atom": 82}, {"atoms": "Si6–F10", "group": "F", "length_ang": 1.64, "bond_order": 0.58, "charge": -0.61, "hydrogen_bonds_accepted": 0, "angle_from_the_leaving_atom": 179}]}, {"point": "the products' complex", "molecules": "H₃PO₄ + SiH₃O₃F + H₃O⁺ + 3 H₂O", "free_energy_at_25_C_kJ_per_mol": {"ωB97M-V": -28.0, "PBE0-D3(BJ)": -31.6, "r²SCAN-D4": -31.4, "LC-ωPBE-D3(BJ)": -21.6, "CCSD(T)": -30.1, "ωB97M-V in C-PCM": -19.2}, "energy_without_thermal_terms_by_ωB97M-V_kJ_per_mol": -102.0, "centre": "Si6", "centre's_charge": 2.01, "centre's_neighbours": [{"atoms": "Si6–O5", "group": "O(P), which leaves", "length_ang": 3.75, "bond_order": 0, "charge": -1.0, "hydrogen_bonds_accepted": 2}, {"atoms": "Si6–O7", "group": "OH", "length_ang": 1.641, "bond_order": 0.71, "charge": -0.89, "hydrogen_bonds_accepted": 1}, {"atoms": "Si6–O8", "group": "OH", "length_ang": 1.61, "bond_order": 0.8, "charge": -0.93, "hydrogen_bonds_accepted": 0}, {"atoms": "Si6–O9", "group": "OH", "length_ang": 1.614, "bond_order": 0.79, "charge": -0.93, "hydrogen_bonds_accepted": 0}, {"atoms": "Si6–F10", "group": "F", "length_ang": 1.61, "bond_order": 0.62, "charge": -0.59, "hydrogen_bonds_accepted": 0}], "imaginary_modes_counted_as_real_per_cm": ["7i"]}], "barrier": {"at_25_C_kJ_per_mol": {"ωB97M-V": 31.8, "PBE0-D3(BJ)": 33.4, "r²SCAN-D4": 29.8, "LC-ωPBE-D3(BJ)": 34.6, "CCSD(T)": 39.9, "ωB97M-V in C-PCM": 40.1}, "range_over_the_methods_kJ_per_mol": 10.3, "that_range_as_percent_of_ωB97M-V's_barrier": 32, "by_ωB97M-V_it_runs": "from the separate reactants to saddle 1", "its_parts_by_ωB97M-V_kJ_per_mol": {"energy_in_a_vacuum": -110.4, "the_continuum": 65.9, "zero_point_energy": 15.9, "thermal_enthalpy": -4.4, "minus_T_times_entropy": 64.8}, "the_same_rise_by_the_structures'_B3LYP-D4_kJ_per_mol": 23.1}, "rates": [{"celsius": 25, "barrier_by_ωB97M-V_kJ_per_mol": 31.8, "log10_of_the_rate_per_second_with_1_mol_per_L_of_etchant_with_its_parts_together": {"ωB97M-V": 7.2, "PBE0-D3(BJ)": 6.9, "r²SCAN-D4": 7.6, "LC-ωPBE-D3(BJ)": 6.7, "CCSD(T)": 5.8, "ωB97M-V in C-PCM": 5.8}}, {"celsius": 80, "barrier_by_ωB97M-V_kJ_per_mol": 43.9, "log10_of_the_rate_per_second_with_1_mol_per_L_of_etchant_with_its_parts_together": {"ωB97M-V": 6.4, "PBE0-D3(BJ)": 6.7, "r²SCAN-D4": 7.4, "LC-ωPBE-D3(BJ)": 6.0, "CCSD(T)": 5.2, "ωB97M-V in C-PCM": 5.2}}], "net_reaction": {"about": "That bond's reaction with the neutral reagent, between separate molecules in the continuum with no explicit water, each at 1 mol/L but for water, which is pure. Against eight measured equilibria, ωB97M-V's net reactions are 28 kJ/mol (109%) too favourable for the four in which HF replaces a borate's OH, and 6 (47%) off on average for the rest. Against the NBS tables (Wagman et al., J. Phys. Chem. Ref. Data 11, Suppl. 2, 1982), ωB97M-V in SMD hydrates a lone HF 14 kJ/mol (43%) too weakly, and a water 4 kJ/mol (16%) too strongly, which by itself makes the side with HF too high.", "smiles": "F + O=P(O)(O)O[Si](O)(O)O >> O=P(O)(O)O + O[Si](O)(O)F", "free_energy_at_25_C_kJ_per_mol": {"ωB97M-V": -41.6, "PBE0-D3(BJ)": -39.8, "r²SCAN-D4": -44.6, "LC-ωPBE-D3(BJ)": -38.6, "CCSD(T)": -40.9, "ωB97M-V in C-PCM": -37.4}, "energy_without_thermal_terms_by_ωB97M-V_kJ_per_mol": -28.7}, "other_saddles_or_held_points": {"about": "These are the structures' own B3LYP-D4 energies, with no thermal terms, above the reactants' complex. None is on the paths above.", "list": [{"between": ["the reactants' complex", "intermediate 2"], "is_a_saddle": false, "energy_kJ_per_mol": 44.5, "changing_bonds_ang": ["Si–F 2.06"]}]}, "starts_in_the_search": 9730, "series": ["Si(OH)₃ bound to a glass's dopant through O, in which what changes is the group that leaves", "Si(OH)₃–OPO(OH)₂ with each etchant"], "structures_ang": {"the separate cluster": ["O -0.582 2.115 -0.240", "P 0.172 1.199 -1.285", "O 1.062 1.993 -2.139", "O -0.923 0.339 -2.044", "O 0.894 0.078 -0.455", "Si 0.481 -0.945 0.788", "O 0.092 -2.417 0.239", "O -0.746 -0.121 1.479", "O 1.769 -1.212 1.728", "H -0.997 1.615 0.496", "H -1.496 0.835 -2.657", "H -0.673 -2.530 -0.346", "H -1.244 -0.471 2.234", "H 2.190 -0.479 2.203"], "the reactants' complex": ["O 2.081 1.117 0.557", "P 1.443 -0.155 1.175", "O 1.666 -1.420 0.414", "O 2.109 -0.171 2.600", "O -0.081 0.092 1.352", "Si -1.537 0.814 1.614", "O -1.865 0.948 3.196", "O -1.327 2.323 1.016", "O -2.668 -0.064 0.871", "F -1.812 -1.168 -1.324", "O -0.346 -2.814 -0.371", "O 2.032 -1.023 -2.319", "O -0.144 0.280 -2.509", "O 0.463 2.368 -1.041", "H 0.458 -2.295 -0.011", "H 2.071 -1.021 3.074", "H -2.210 0.189 3.690", "H 2.031 -1.865 -2.801", "H -2.431 -0.483 0.000", "H -2.051 2.967 1.067", "H -0.780 -3.251 0.383", "H -1.030 -2.101 -0.797", "H -0.252 2.576 -0.394", "H 2.032 -1.262 -1.364", "H 0.735 -0.270 -2.480", "H -0.859 -0.270 -2.029", "H 0.028 1.121 -1.977", "H 1.528 1.639 -0.118", "H 0.717 3.199 -1.473"], "saddle 1": ["O -0.248 -0.033 2.957", "P -0.126 0.587 1.605", "O 0.891 1.766 1.700", "O -1.503 1.125 1.104", "O 0.420 -0.384 0.515", "Si 0.346 -1.747 -0.422", "O -0.532 -2.722 0.630", "O 1.738 -2.590 -0.528", "O -0.712 -1.688 -1.678", "F 1.506 -0.424 -1.826", "O -0.496 -2.496 3.156", "O 0.424 1.656 -2.218", "O 1.205 3.377 -0.351", "O -1.995 0.863 -1.445", "H 0.992 2.381 0.908", "H -1.720 1.077 0.117", "H -0.859 -3.568 0.289", "H 2.406 -2.187 -1.104", "H -0.327 -1.371 -2.511", "H 0.958 0.713 -2.034", "H 0.299 -2.901 3.548", "H -0.499 -2.712 2.147", "H -0.379 -1.447 3.167", "H 0.734 2.334 -1.550", "H -0.537 1.470 -2.010", "H 2.122 3.689 -0.440", "H 0.659 4.180 -0.298", "H -2.851 1.151 -1.802", "H -1.917 -0.097 -1.626"], "intermediate 1": ["O -1.853 0.650 2.494", "P -1.193 1.261 1.241", "O -0.133 2.297 1.726", "O -2.269 2.027 0.443", "O -0.513 0.213 0.391", "Si 0.082 -1.132 -0.562", "O 0.156 -2.074 0.808", "O 1.435 -0.121 -0.954", "O -1.281 -1.065 -1.515", "F 0.798 -2.320 -1.524", "O -0.749 -1.457 3.276", "O 3.408 -0.709 -2.401", "O 1.795 2.330 -0.074", "O -3.380 0.628 -1.315", "H 0.628 2.428 1.080", "H -2.796 1.462 -0.273", "H 0.498 -2.971 0.672", "H 1.555 0.821 -0.611", "H -1.299 -1.697 -2.250", "H 3.148 -1.001 -3.290", "H 0.000 -1.297 3.872", "H -0.352 -1.755 2.416", "H -1.385 -0.209 2.888", "H 3.930 -1.444 -2.037", "H 2.229 -0.414 -1.560", "H 2.694 2.467 0.269", "H 1.681 2.990 -0.779", "H -4.159 0.151 -0.987", "H -2.674 -0.060 -1.441"], "saddle 2": ["O 2.580 -1.389 0.302", "P 1.057 -1.196 0.092", "O 0.397 -2.203 1.075", "O 0.662 -1.455 -1.363", "O 0.644 0.246 0.449", "Si 0.410 1.779 -0.417", "O 1.781 2.374 0.310", "O -1.106 1.898 0.277", "O 0.529 0.881 -1.898", "F 0.190 3.174 -1.342", "O -2.097 -1.549 -1.840", "O -2.738 -0.129 0.152", "O -2.041 -1.868 1.985", "O 3.797 0.690 1.034", "H -0.562 -2.075 1.360", "H 0.589 -0.254 -1.852", "H 2.026 3.276 0.054", "H -2.108 0.662 0.225", "H 0.419 1.300 -2.767", "H -1.596 2.704 0.048", "H -1.120 -1.637 -1.758", "H -2.250 -1.134 -2.704", "H 3.116 1.384 0.843", "H -2.494 -0.663 -0.710", "H -2.534 -0.750 0.919", "H -2.594 -2.668 1.990", "H -2.009 -1.563 2.908", "H 3.115 -0.552 0.636", "H 3.938 0.718 1.994"], "intermediate 2": ["O 2.563 -1.312 0.177", "P 1.037 -1.174 0.067", "O 0.413 -2.238 0.996", "O 0.605 -1.536 -1.406", "O 0.549 0.225 0.398", "Si 0.428 1.825 -0.472", "O 1.691 2.361 0.483", "O -1.154 1.895 0.092", "O 0.746 1.021 -1.908", "F 0.279 3.328 -1.252", "O -2.260 -1.634 -1.815", "O -2.737 -0.126 0.177", "O -1.925 -1.816 2.035", "O 3.732 0.687 1.045", "H -0.520 -2.086 1.369", "H 0.665 -0.695 -1.948", "H 1.950 3.281 0.321", "H -2.100 0.675 0.160", "H 0.762 1.565 -2.709", "H -1.634 2.700 -0.155", "H -1.289 -1.751 -1.789", "H -2.451 -1.246 -2.684", "H 3.033 1.383 0.916", "H -2.567 -0.694 -0.673", "H -2.477 -0.712 0.950", "H -2.488 -2.608 2.095", "H -1.841 -1.482 2.945", "H 3.103 -0.475 0.584", "H 3.887 0.637 2.002"], "saddle 3": ["O -0.621 -1.784 0.764", "P -1.350 -0.401 0.786", "O -2.536 -0.467 -0.221", "O -2.078 -0.265 2.170", "O -0.401 0.740 0.551", "Si 1.090 1.660 2.016", "O 2.140 0.836 1.042", "O 0.422 3.039 1.452", "O 0.219 0.756 3.090", "F 2.167 2.348 3.044", "O 1.719 -1.465 -0.302", "O 0.194 1.558 -1.976", "O 0.582 -0.856 -2.568", "O -1.899 -1.790 -2.403", "H -2.348 -0.968 -1.077", "H -1.430 0.110 2.822", "H 2.448 -2.095 -0.196", "H -0.308 2.932 0.823", "H 0.508 0.793 4.016", "H 3.080 0.972 1.247", "H -0.569 1.968 -2.414", "H 1.974 -0.627 0.169", "H 0.318 -1.765 0.382", "H 0.420 0.168 -2.415", "H -0.088 1.385 -1.045", "H 1.084 -1.167 -1.745", "H -0.328 -1.284 -2.543", "H -1.982 -2.751 -2.279", "H -2.428 -1.582 -3.192"], "the products' complex": ["O 2.143 0.056 1.831", "P 0.868 -0.624 1.264", "O 0.820 -1.950 2.096", "O 1.189 -0.960 -0.236", "O -0.401 0.175 1.387", "Si -0.223 2.460 -1.581", "O -0.917 1.433 -2.656", "O -0.926 2.295 -0.142", "O 1.380 2.272 -1.601", "F -0.582 3.953 -2.067", "O -0.980 -1.169 -1.769", "O -2.357 -1.217 0.415", "O -1.456 -3.317 1.707", "O 2.837 2.298 0.698", "H -0.011 -2.499 1.982", "H 0.398 -1.083 -0.844", "H -0.673 1.479 -3.595", "H -1.718 -0.571 0.877", "H 1.913 2.339 -0.770", "H -0.712 1.519 0.441", "H -1.038 -0.290 -2.217", "H -1.031 -1.847 -2.461", "H 2.652 3.066 1.265", "H -1.960 -1.274 -0.523", "H -2.155 -2.100 0.864", "H -1.338 -4.139 1.201", "H -1.933 -3.573 2.515", "H 2.420 0.932 1.401", "H 3.791 2.337 0.515"]}, "run_times": ["search by a learned potential (OrbMol-v2) plus a model of solvation (29 atoms): 725 s on 32 vCPUs (Intel Xeon).", "convergence of saddles, with the descents to their ends, by B3LYP-D4 in C-PCM water, in PySCF, 4 runs (29 atoms): 657 to 1,736 s each on 16 vCPUs (AMD EPYC, Intel Xeon).", "relaxation of the lowest candidates by B3LYP-D4 in C-PCM water, in PySCF, 7 runs (29 atoms): 301 to 625 s each on 16 vCPUs (AMD EPYC).", "vibrations by B3LYP-D4 in C-PCM water, in PySCF, 8 runs (29 atoms): 684 to 1,154 s each on 32 vCPUs (AMD EPYC, Intel Xeon).", "def2-TZVPD single points in PySCF, in four functionals in SMD water, and in ωB97M-V also in C-PCM and a vacuum, 12 runs (29 atoms): 479 to 1,149 s each on 8 vCPUs (AMD EPYC, Intel Xeon).", "search by a learned potential (OrbMol-v2) plus a model of solvation, 4 runs (14 to 29 atoms): 189 to 972 s each on 16 vCPUs (AMD EPYC, Intel Xeon).", "relaxed scan of a bond by B3LYP-D4 in C-PCM water, in PySCF (29 atoms): 489 s on 16 vCPUs (AMD EPYC).", "relaxation of the lowest candidates by B3LYP-D4 in C-PCM water, in PySCF (14 atoms): 173 s on 8 vCPUs (Intel Xeon).", "vibrations by B3LYP-D4 in C-PCM water, in PySCF (14 atoms): 196 s on 16 vCPUs (AMD EPYC).", "relaxation of the lowest candidates by B3LYP-D4 in C-PCM water, in PySCF, 8 runs (2 to 15 atoms): 12 to 165 s each on 4 vCPUs (AMD EPYC, Intel Xeon).", "vibrations by B3LYP-D4 in C-PCM water, in PySCF, 4 runs (2 to 15 atoms): 7 to 311 s each on 4 vCPUs (AMD EPYC).", "search by a learned potential (OrbMol-v2) plus a model of solvation, 3 runs (2 to 8 atoms): 11 to 161 s each on 4 vCPUs (AMD EPYC).", "def2-TZVPD single points in PySCF, in four functionals in SMD water, and in ωB97M-V also in C-PCM and a vacuum, 5 runs (2 to 15 atoms): 11 to 249 s each on 4 vCPUs (AMD EPYC)."]}